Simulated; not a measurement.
{"fragment": "CH3NC(CH3)NCH2", "formula": "C4H8N2", "face": "Al₃Sc(111)", "about": "Part of a network of reactions for the thermal atomic layer deposition of Al3Sc on itself. The slab was cut from the crystal at rev-vdW-DF2's lattice (a = 4.094 Å), and is 7.3 Å thick, with its lowest 50% of atoms held and Al and Sc outermost. In rev-vdW-DF2 it had the lowest surface energy of 9 endings of 5 low-index faces that aren't polar, each in its smallest cell, at chemical potentials midway between those of the film's equilibria with its two neighbouring solids. In rev-vdW-DF2's tests of this slab with Cl, CO and an adatom, a finer k-mesh than the energies' moved an energy of adsorption by up to 0.03 eV (2.3%), a wider cell (where the site was the same) by 0.04 eV (2.8%), and more held layers by 0.11 eV (7.6%), where the percentages are of those energies' mean size.", "method": "Plane-wave PAW DFT. rev-vdW-DF2 made the structures and vibrations, from starts that learned potentials proposed, and r²SCAN+rVV10, optB88-vdW and RPBE are single points on those structures. optB88-vdW is close kin to rev-vdW-DF2, so their agreement shows little, and RPBE has no dispersion, so it binds large fragments too weakly. A star marks what is adsorbed. Each fragment is alone in its cell on a clean face, where a film that grows is crowded and rough. Energies are electronic, with no zero-point energy unless they say so. The slab is Al48Sc16, with its lowest 32 atoms held, in a cell of 1.16 nm² by 25 Å, with a dipole correction. Its k-mesh is 2×2 shifted for structures and 3×3 shifted for energies, which are extrapolated from a Gaussian smearing of 0.2 eV. Each energy had a search for lower electronic states. rev-vdW-DF2's also tested for a magnet, and the other methods have spin only where it found one. Free molecules and solids were relaxed in rev-vdW-DF2 too, in cells and meshes of their own, and each method has one cutoff for them and the slab. Atoms count as bonded within 1.22 times the sum of their covalent radii plus 0.1 Å, and hollows of different stacking aren't told apart. Wavenumbers are with the slab held still, so by the reduced mass the stretch of a bond to one of its atoms is too low, by up to about half where that atom is much the lighter.", "search": "The learned potential PET-MAD relaxed 112 starts, which were made by docking it at random sites. It then tried 96 changes to the lowest. Another learned potential relaxed 144 more starts. DFT relaxed 5 of the proposed structures.", "known_errors": ["Against 9 binding energies of H, O and small molecules on Ru, Rh and Ir, derived from measurements, the mean absolute error was 0.33 eV (29% of the mean size) in rev-vdW-DF2, 0.49 (43%) in r²SCAN+rVV10, 0.33 (29%) in optB88-vdW and 0.29 (25%) in RPBE. In rev-vdW-DF2, all of them were too strong. RPBE's error is mostly that of NH₃ and two alkanes, which it binds too weakly or not at all. In rev-vdW-DF2, 7 differences between them of over 0.2 eV (0.61 on average) were 25% off, and 100% had the right sign. So rev-vdW-DF2 missed our pass mark (0.2 eV and 25%, with differences under 50% off and 85% right in sign). Trends between faces are barely tested. No measured case had a halogen, a precursor or a large ligand, or was on Mo or a compound.", "A random 75 early fragments were searched again, about three times as hard and from another seed. In rev-vdW-DF2 that found a state over 0.1 eV lower (3% of a mean formation energy) in 6 of them, by at most 0.8 eV. The larger ones among them had had about 50 to 65 starts on PET-MAD, where later ones have 112."], "adsorption_energy_eV": {"reaction": "CH3NC(CH3)NCH2(g) → CH3NC(CH3)NCH2*", "rev-vdW-DF2": -3.09, "r²SCAN+rVV10": -3.33, "optB88-vdW": -3.13, "RPBE": -1.7, "range": "1.63 eV, 58% of their mean size (0.24 eV without RPBE)", "signs": "agree"}, "formation_energy_eV": {"reaction": "4 CH4(g) + 2 NH3(g) → CH3NC(CH3)NCH2* + 7 H2(g)", "rev-vdW-DF2": 3.05, "r²SCAN+rVV10": 3.59, "optB88-vdW": 2.9, "RPBE": 5.08, "range": "2.18 eV, 60% of their mean size (0.69 eV without RPBE)", "signs": "agree"}, "desorption": {"about": "Whole, by detailed balance with an ideal gas, assuming that every collision sticks with no barrier, on 15 sites a nm². It may react sooner. The adsorbate's atoms vibrate harmonically on a rigid slab, with imaginary modes and those under 50 cm⁻¹ raised to that, which understates the entropy of what is loosely bound.", "°C": [200, 300, 400], "rev-vdW-DF2_zero_point_change_on_adsorbing_eV": 0.04, "free_energy_of_adsorption_at_10_Pa_eV": {"rev-vdW-DF2": [-1.63, -1.33, -1.04], "r²SCAN+rVV10": [-1.86, -1.57, -1.27], "optB88-vdW": [-1.67, -1.37, -1.08], "RPBE": [-0.24, 0.06, 0.35]}, "log10_rate_constant_per_s": {"rev-vdW-DF2": [-13.4, -7.8, -3.9], "r²SCAN+rVV10": [-15.9, -9.9, -5.7], "optB88-vdW": [-13.8, -8.1, -4.2], "RPBE": [1.4, 4.4, 6.5], "range": [17.3, 14.3, 12.2], "range_without_RPBE": [2.5, 2.1, 1.8]}}, "in_rev-vdW-DF2": {"bonded": "C to 1 Al and 1 Sc; N to 1 Al and 1 Sc; N to 1 Al", "bonds_to_the_slab_Å": {"C1–Al(s)": [2.15], "C1–Sc(s)": [2.49], "N4–Al(s)": [2.06], "N4–Sc(s)": [2.21], "N10–Al(s)": [2.01]}, "own_bonds_Å": {"C1–N4": 1.47, "N4–C5": 1.37, "C5–C6": 1.5, "C5–N10": 1.31, "N10–C11": 1.46}, "bader_charge_e": -1.63, "bader_charges_e": {"C1": -0.34, "N4": -1.42, "C5": 1.0, "C6": 0.01, "N10": -1.36, "C11": 0.32}, "work_function_eV": {"clean": 4.43, "with_it": 3.33}, "d_band_centre_of_the_bonded_atoms_when_clean_eV": 1.95, "largest_move_of_a_slab_atom_Å": 0.2, "wavenumbers_cm-1": "46 73 102 125 151 175 212 222 262 311 334 439 511 544 567 628 812 940 997 1010 1063 1081 1118 1124 1145 1322 1345 1383 1396 1418 1428 1431 1444 1535 2879 2907 2930 2948 2972 2976 2996 3062", "poses_and_their_eV_above_it_on_the_structures_mesh": [["C to 1 Al and 1 Sc; N to 1 Al and 1 Sc; N to 1 Al", 0.0], ["C to 1 Al and 1 Sc; N to 1 Al and 1 Sc; N to 1 Al", 0.03], ["C to 1 Al and 1 Sc; N to 1 Al and 1 Sc; N to 1 Al", 0.08], ["C to 1 Al and 1 Sc; H to 1 Sc; N to 1 Al; N to 1 Sc", 0.11]], "structure_Å": "C1 0.00 0.00 1.70; H2 0.13 0.95 2.25; H3 0.50 -0.80 2.27; N4 -1.41 -0.30 1.43; C5 -2.28 -0.69 2.42; C6 -2.03 -0.34 3.85; H7 -1.11 0.25 3.96; H8 -2.88 0.25 4.24; H9 -1.95 -1.24 4.47; N10 -3.36 -1.34 2.03; C11 -4.39 -1.67 3.00; H12 -3.99 -2.26 3.84; H13 -4.87 -0.76 3.41; H14 -5.16 -2.28 2.50; Sc(s) -0.55 -1.60 -0.13; Al(s) 0.95 0.89 -0.02; Al(s) -2.12 0.92 -0.07; Al(s) -3.58 -1.79 0.08"}, "run_times": ["a search for a fragment's poses with the learned potential PET-MAD (78 atoms): 752 s on 16 vCPUs (AMD EPYC).", "relaxations with a learned potential, and not DFT (78 atoms): 25 s on one shared H100.", "rev-vdW-DF2 relaxation of a slab, 6 runs (64 to 78 atoms): 17 to 195 s each on 16 vCPUs (AMD EPYC, Intel Xeon).", "rev-vdW-DF2 single point on a slab, with a search for lower electronic states, 3 runs (64 to 78 atoms): 14 to 208 s each on 16 vCPUs (AMD EPYC).", "r²SCAN+rVV10 single point on a slab, with a search for lower electronic states, 2 runs (64 to 78 atoms): 59 to 101 s each on 16 vCPUs (AMD EPYC).", "optB88-vdW single point on a slab, with a search for lower electronic states, 2 runs (64 to 78 atoms): 23 to 30 s each on 16 vCPUs (AMD EPYC).", "RPBE single point on a slab, with a search for lower electronic states, 2 runs (64 to 78 atoms): 12 to 31 s each on 16 vCPUs (AMD EPYC).", "rev-vdW-DF2 force constants of an adsorbate by finite differences in the DFT code, 3 runs (78 atoms): 265 to 394 s each on 16 vCPUs (AMD EPYC)."]}